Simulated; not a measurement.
{"formula": "Cu3FeS4", "space_group": "I-42m", "property": "magnetocrystalline anisotropy and orbital moments", "method": {"name": "r²SCAN with spin–orbit coupling, in the projected form, by second variation, summed by tetrahedra", "program": "dft", "known_error": "On 20 ferromagnetic metals in our tests, given their measured structures and orders, it had the measured easy direction for 16 and the anisotropy constant within a factor of two for 10, but another order can reverse its sign. r²SCAN has no unique form for spins that can tilt. On 60 random magnets with small cells, in the DFT code but with smearing, older PAW data and coarser k-meshes, the spin–orbit part in its multicollinear form, which we trust less, differed from the projected form's by a median of 21%, and had the other sign for 6. In the projected form, second variation came within 10% of self-consistent runs for 56 of the 58 of those that had both."}, "notes": ["The anisotropy field is 2K/M, the magnetic hardness is √(K/μ₀M²), and the bound on the energy product is for a coercivity as large as that field.", "The anisotropy is for 0 K, and includes the dipolar energy. We haven't tested the orbital moments against measurements.", "An element's sites are numbered as they come in the structure.", "The remaining notes are on the crystal's structure and ground state.", "Without a U, r²SCAN can turn an insulating sulfide or selenide with moments into a metal, as r²SCAN did GaV₄S₈ in our tests, though most such metals had no gap in HSE06 either.", "r²SCAN can give a metal moments that are too large, or that the real one lacks, and can choose the wrong order."], "values": {"anisotropy_constant_MJ_per_m3": 0.095, "anisotropy_energy_meV_per_magnetic_atom": 0.084, "easy_axis": "c", "direction_is_clear_of_the_k_point_error": true, "anisotropy_field_T": 0.95, "magnetic_hardness_parameter": 1.37, "bound_on_the_energy_product_kJ_per_m3": 13, "spin_magnetisation_T": 0.25, "orbital_moments_μB": {"spins along c": {"Cu1": 0.025, "Cu2": 0.019, "Fe": 0.036, "S": -0.004}, "spins along a": {"Cu1": 0.018, "Cu2": 0.02, "Fe": 0.036, "S": -0.004}}}, "structure": {"cell": {"a": 5.217, "c": 10.362}, "sites": [["Cu", "2a", 0, 0, 0], ["Cu", "4d", 0, 0.5, 0.25], ["Fe", "2b", 0, 0, 0.5], ["S", "8i", 0.2477, 0.2477, 0.3758]], "relaxed_in": "r²SCAN", "starting_structure": "a calculated one from the Materials Project"}, "ground_state": {"method": "r²SCAN", "program": "dft", "energy_above_hull_meV_per_atom": 5, "magnetic_order": "ferromagnetic"}, "notes_on_the_results": {"notes": ["Spin–orbit coupling is added to the collinear state by second variation. In r²SCAN the spin moments within atomic spheres are Cu1 −0.14, Cu2 −0.15, Fe 3.28 μB.", "The easy axis is c. Spins at right angles to it, along a, cost 0.084 meV per magnetic atom more, so K = 0.095 MJ/m³, to within about 0.044 from the k-points and how they are summed.", "In meV per magnetic atom, the energy along a less that along c is made of +0.060 from spin–orbit coupling in second variation with smearing, +0.027 from removing the smearing and −0.003 from the dipolar fields between the atoms (without a sample's shape). Half the change in each element's spin–orbit energy is Cu +0.040, Fe +0.026, S −0.007. That splits what two elements cause together equally between them, and would add up to the first part if second order were exact.", "Orbital moments are means over a site's atoms, projected on orthogonalised (Löwdin) atomic orbitals, in second variation, and positive where parallel to the atom's spin.", "The dipolar part is summed over the spin density of the run without spin–orbit coupling. It leaves out each atom's field on itself, taking an atom to be all the points that lie nearest to it.", "In its projected form, r²SCAN sees the spin density only along the direction that is being tested, so a tilt of the spins away from that direction has no exchange field.", "The finest k-mesh has 6,615 points. The directions' energies are summed on it by tetrahedra, which have no smearing but converge more slowly with the k-mesh. The density, the spin and orbital moments and the elements' shares have a Gaussian smearing of 0.1 eV. The PAW data and the cutoff, of 561 eV, are the defaults of the DFT code."]}, "run_times": {"this_property": ["r²SCAN single point (8 atoms, 245 k-points, spin-polarised): 23 s on 4 vCPUs (Intel Xeon).", "NumPy and SciPy, dipolar sum over the spin density: 5 s on 4 vCPUs (Intel Xeon).", "r²SCAN single point with force-theorem magnetic anisotropy, continued from the converged state, 2 runs (8 atoms, 245 k-points, spin-polarised): 3.2 min (1,960-point k-mesh for the non-self-consistent bands) and 5.8 min (6,615-point k-mesh for the non-self-consistent bands) on 4 vCPUs (Intel Xeon).", "Together these used 38 vCPU-minutes."]}}